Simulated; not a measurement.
{"formula": "La3Rh2Au2Ge4", "space_group": "Immm", "property": "electric field gradients and quadrupole couplings", "method": {"name": "r²SCAN", "program": "dft", "known_error": "These runs use's own PAW data, which differ from the ground state's."}, "notes": ["The gradients are for atoms at rest. Vzz is the tensor's principal value of largest size. A coupling is the size of eQVzz/h, for the isotope's tabulated quadrupole moment Q (Stone, IAEA, INDC(NDS)-0833, 2021). A site's number counts its element's sites in the structure's order.", "Spin–orbit coupling is left out, which can move the gradients at and beside Au. In our tests it moved some heavy elements' by next to nothing, and Bi's in Bi₂Se₃ by over half."], "caution": "Some of these results are doubtful; see the notes after them.", "values": {"sites": {"La1": {"Vzz_1e21_V_per_m2": 1.93, "asymmetry": 0.67, "isotope": "139La", "quadrupole_coupling_size_MHz": 9.62, "highest_NQR_line_MHz": 1.97}, "La2": {"Vzz_1e21_V_per_m2": 3.67, "asymmetry": 0.89, "isotope": "139La", "quadrupole_coupling_size_MHz": 18.3, "highest_NQR_line_MHz": 3.58}, "Rh": {"Vzz_1e21_V_per_m2": -4.47, "asymmetry": 0.07}, "Au": {"Vzz_1e21_V_per_m2": 36.1, "asymmetry": 0.15, "Vzz_axis": "along a", "isotope": "197Au", "quadrupole_coupling_size_MHz": 478, "highest_NQR_line_MHz": 240}, "Ge1": {"Vzz_1e21_V_per_m2": 8.87, "asymmetry": 0.42, "isotope": "73Ge", "quadrupole_coupling_size_MHz": 42.0, "highest_NQR_line_MHz": 6.91}, "Ge2": {"Vzz_1e21_V_per_m2": -1.32, "asymmetry": 0.56, "isotope": "73Ge", "quadrupole_coupling_size_MHz": 6.25, "highest_NQR_line_MHz": 1.02}}}, "structure": {"cell": {"a": 4.218, "b": 4.329, "c": 25.827}, "sites": [["La", "2a", 0, 0, 0], ["La", "4j", 0.5, 0, 0.3497], ["Rh", "4i", 0, 0, 0.2499], ["Au", "4j", 0.5, 0, 0.0993], ["Ge", "4i", 0, 0, 0.4512], ["Ge", "4j", 0.5, 0, 0.2001]], "relaxed_in": "r²SCAN", "starting_structure": "a calculated one from the Open Quantum Materials Database"}, "ground_state": {"method": "r²SCAN", "program": "dft", "energy_above_hull_meV_per_atom": 16, "magnetic_order": "none"}, "notes_on_the_results": {"notes": ["By Löwdin's projections in the DFT code, Au's d orbitals hold 9.54 electrons, and dxy + dx²−y² − (dxz + dyz)/2 − dz² is −0.06, with z along the axis of Vzz. These counts move charge from anions to cations, so they compare only between sites with like neighbours, and to about 0.03 electron. A positive imbalance makes Vzz more positive, but uneven p orbitals, which aren't counted, often outweigh it.", "The gradient at Au is less sure than the known error says. Those of linear gold(I) were 11 to 38% too small, and those of square-planar gold(III) up to 1.9 mm/s off, most of all where the measured one is near zero.", "At La1, La2, Rh, Ge1 and Ge2, a coarser mesh of k-points may change the gradient by up to a quarter, or by 0.04 × 10²¹ V/m² where it is small.", "Where the asymmetry is near 1, Vzz's sign and axis say little."]}, "run_times": {"this_property": ["r²SCAN single point with electric field gradients (11 atoms, 880 k-points): 3.7 min on 4 vCPUs (Intel Xeon).", "r²SCAN single point with electric field gradients on a coarser k-mesh as a check (11 atoms, 400 k-points): 45 s on 4 vCPUs (Intel Xeon).", "r²SCAN single point (11 atoms, 400 k-points): 63 s on 4 vCPUs (AMD EPYC).", "Together these used 22 vCPU-minutes."]}}